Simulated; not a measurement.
{"formula": "CaMgGa2Al", "space_group": "I-4m2", "property": "relaxed structure and formation energy", "method": {"name": "r²SCAN", "program": "dft", "known_error": "On alloys and other crystals with few anions or none in our tests, it missed measured formation enthalpies by 0.05 eV per atom and volumes by 1.5% on average. Its competing phases and elements may have used any of our builds. Put on one zero, their energies agreed within 0.13 meV per atom in nine of ten, but about one magnetic run in fifty ended in another state."}, "notes": ["A learned potential took the relaxation's first steps, and DFT finished it. No distortion of lower symmetry was looked for, except any that an order of spins or orbitals brings, so the crystal may be unstable against one.", "The hull is built from a list of measured and predicted phases of these elements, in the same method. Most of those were relaxed by a learned potential and then loosely by DFT, which in a few left the potential's cell as it was.", "The states at the Fermi level are averaged over about 0.1 eV.", "The formation energy is relative to fcc Ca, hcp Mg, α-Ga and fcc Al.", "Our list of phases has no other structure of this formula, so none was compared."], "structure": {"cell": {"a": 4.281, "c": 11.386}, "sites": [["Ca", "2a", 0, 0, 0], ["Mg", "2c", 0, 0.5, 0.25], ["Ga", "4e", 0, 0, 0.3918], ["Al", "2d", 0, 0.5, 0.75]], "relaxed_in": "r²SCAN", "before_relaxation": {"source": "a calculated one from the Open Quantum Materials Database", "space_group": "I-4m2", "cell": {"a": 4.291, "c": 11.475}, "sites": [["Ca", "2a", 0, 0, 0], ["Mg", "2c", 0, 0.5, 0.25], ["Ga", "4e", 0, 0, 0.3913], ["Al", "2d", 0, 0.5, 0.75]]}}, "values": {"formation_energy_eV_per_atom": -0.421, "energy_above_hull_meV_per_atom": 0, "cohesive_energy_eV_per_atom": 3.03, "band_gap_eV": 0.0, "states_at_fermi_level_per_eV_per_atom": 0.22, "unenhanced_sommerfeld_coefficient_mJ_per_K2_per_mol_of_atoms": 0.51, "density_g_per_cm3": 3.67, "volume_Å3_per_atom": 20.87, "magnetic_order": "none", "dimensions_of_bonding": 3, "is_polar": false, "nearest_neighbours_Å": {"Ga–Ga": 2.47, "Ga–Al": 2.68, "Mg–Ga": 2.68, "Ca–Ga": 3.27}, "neighbours": {"Ca": "8 Ga at 3.27 Å, 4 Mg at 3.56 Å and 4 Al at 3.56 Å", "Mg": "4 Ga at 2.68 Å, 4 Al at 3.03 Å and 4 Ca at 3.56 Å [distorted cuboctahedron]", "Ga": "1 Ga at 2.47 Å, 2 Mg at 2.68 Å, 2 Al at 2.68 Å and 4 Ca at 3.27 Å", "Al": "4 Ga at 2.68 Å, 4 Mg at 3.03 Å and 4 Ca at 3.56 Å [distorted cuboctahedron]"}, "lowest_mixture_of_other_formulas": [{"formula": "CaGa2", "space_group": "P6_3/mmc", "share_of_atoms": 0.3, "formation_energy_eV_per_atom": -0.601, "structure_is_from": "the Materials Project"}, {"formula": "CaGa2Al2", "space_group": "I4/mmm", "share_of_atoms": 0.3, "formation_energy_eV_per_atom": -0.405, "structure_is_from": "the Materials Project"}, {"formula": "Mg5Ga2", "space_group": "Ibam", "share_of_atoms": 0.28, "formation_energy_eV_per_atom": -0.142, "structure_is_from": "the Materials Project"}, {"formula": "CaAl2", "space_group": "Fd-3m", "share_of_atoms": 0.12, "formation_energy_eV_per_atom": -0.363, "structure_is_from": "the Materials Project"}], "energy_above_that_mixture_meV_per_atom": -36}, "notes_on_the_results": {"notes": ["The relaxed crystal is itself among the listed phases, one from OQMD.", "No moments survive from a start with parallel spins."]}, "run_times": {"relaxation_and_ground_state": ["The learned potential PET-MAD, first guess at the structure, which DFT may not use (5 atoms): 10 s on 4 vCPUs (AMD EPYC).", "r²SCAN single point, 4 runs (5 atoms): from 6 s (288 k-points, light settings) to 10 s (864 k-points) on 4 vCPUs (AMD EPYC), summing to 33 s.", "r²SCAN relaxation (5 atoms, 400 k-points, 5 steps): 12 s on 4 vCPUs (AMD EPYC).", "r²SCAN single point with band energies (5 atoms, 512 k-points, bands at 184 k-points): 13 s on 4 vCPUs (AMD EPYC).", "Together these used 4.5 vCPU-minutes."]}}